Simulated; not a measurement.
{"formula": "CrFe2", "space_group": "P-3m1", "property": "Bader charges", "method": {"name": "r²SCAN, with Bader's analysis of the density", "program": "our DFT code", "known_error": "In our tests on over 100 crystals, our DFT code's and VASP's mean charges of an element differed by 0.01 e in the median, and by about 0.3 e at most, in perchlorates, where our DFT code's match a calculation with all the electrons."}, "notes": ["A Bader charge is not an oxidation state: in a salt it's usually smaller, and in an alloy it also counts how the atoms share the space.", "Our own script averages the atoms' charges, and gives any maximum of the density on a bond between two like atoms of a non-metal or metalloid to those atoms.", "Electrons between the atoms, as in an electride, count as an atom's unless the density has a maximum there.", "The remaining notes are on the crystal's structure and ground state.", "r²SCAN puts the magnetic metals Cr, Fe and Co too low in energy beside many of their compounds, so one that has been made can seem unstable, most of all where that element is among its competing phases.", "r²SCAN can give a metal moments that are too large, or that the real one lacks, and can choose the wrong order."], "caution": "The crystal's structure or ground state is in some doubt; see the notes after the results.", "values": {"mean_charges_e": {"Cr": 0.35, "Fe": -0.18}, "mean_basin_volumes_Å3": {"Cr": 10.9, "Fe": 11.7}}, "structure": {"cell": {"a": 4.038, "c": 2.432}, "sites": [["Cr", "1a", 0, 0, 0], ["Fe", "2d", "1/3", "2/3", 0.3318]], "relaxed_in": "r²SCAN", "starting_structure": "a calculated one from the Alexandria database"}, "ground_state": {"method": "r²SCAN", "program": "our DFT code", "energy_above_hull_meV_per_atom": 190, "magnetic_order": "ferrimagnetic"}, "notes_on_the_results": {"notes": ["The remaining notes are on the crystal's structure and ground state.", "Learned potentials relaxed some other structures of this formula and put them higher, and DFT didn't calculate them, so one may still be lower."]}, "run_times": {"this_property": ["Our DFT code, r²SCAN single point with Bader charges (3 atoms, 6,561 k-points, spin-polarised): 81 s on 4 vCPUs (AMD EPYC)."]}}